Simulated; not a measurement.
{"material": "VN on GaAs(001)", "family": "semiconductors under one contact", "design": {"semiconductor": "GaAs", "face": "(001)", "contact": "VN"}, "name": "VN on GaAs(001)", "semiconductor": "GaAs", "semiconductor_face": "(001)", "contact": "VN", "contact_structure": "rock salt", "contact_space_group": "Fm-3m", "spin": "none, so any magnetic order is left out", "terminating_element": null, "segregated_element": null, "method": "Periodic cells of alternating semiconductor and contact, each with two interfaces and its own orientation of the contact, which takes the strain. The learned potential PET-MAD chose each cell's endings and arrangement. Our DFT code then relaxed all but the semiconductor's middle in r²SCAN (PAW, 480 eV). A barrier joins r²SCAN's Fermi level to the bulk's HSE06 band edges through the electrostatic potential in that middle, with spin–orbit coupling in the valence edge. It and the interface energy are means of the cell's two interfaces. The interface energy is against the bulk semiconductor and a bulk supercell of the strained contact that is free to distort, at the chemical potentials given, which are in the middle of any range that is left free, and against the pure element for any added atoms. That supercell has the area in which the cell was searched, and is at least 8 Å thick. The interface energy with no reservoir has each cell at the potentials that favour it least, of those that the two crystals allow. A relaxation has settled once its forces are under 0.12 eV/Å and the next step promises under 0.03 eV, or once they are under 0.35 eV/Å and two steps have gained under 0.03 eV.", "check_against_measurements": {"summary": "The calculated electron barriers were compared with 84 published values, for cleanly laid metals and a few silicides on 16 semiconductors, and their difference between two semiconductors under one contact was 0.42 eV off (root mean square), or 0.38 eV without two partly finished cases. Diamond, SiC, GaN and ZnO were then set aside, as their barriers had been 0.6 to 1.2 eV off in separate checks of changing the contact, and on the other eleven it was 0.30 eV off, against 0.58 eV for predicting none, with barriers that were 0.16 eV too low on average, and nearly 0.4 eV on ZnS, ZnTe and CdTe. The difference between two contacts on one III–V crystal was worse than predicting none, and so was that between two nitrides or other such compounds on Si or Ge. On Ge, counting a later comparison, six of the seven contacts that were calculated under 0.35 eV measure 0.49 to 0.60. The ordered alloys, InAs, GaSb, AlSb, AlP, BP, BAs, BeTe, CdSe, the polar faces of CdS, compound contacts on any of these but Si and Ge, hole barriers, interface energies and the effect of changing the face are unchecked.", "properties": {"electron barrier": {"bar": "missed, with an error in a change of 0.42 eV, against a bar of 0.40 and 1.50 for predicting no change, once two partly finished cases are counted", "least_change_taken_as_resolved": "0.45 eV"}}, "failed": {"a barrier's change between two contacts on one III–V crystal": "an error in a change of 0.22 eV, against a bar of 0.40 and 0.17 for predicting no change", "a barrier's change between two nitrides or other such compounds on Si or Ge": "an error in a change of 0.36 eV, against a bar of 0.40 and 0.26 for predicting no change"}}, "notes": ["arsenic's chemical potential is against its layers as r²SCAN relaxed them, which lie much further apart than in grey arsenic", "every interface is clean and at 0 K; the search lets the outer 3 to 4 Å of each crystal mix, which for a reactive metal can take up most or all of the contact, as that may be only 11 Å thick", "the search is short and can miss the lowest arrangement, and the barriers have no image lowering or band bending", "the k-mesh is shifted to leave out the zone's centre, so states at a band's very edge aren't sampled; a negative barrier means that the Fermi level lies in the band, and its size is rough", "VASP supplied the band edges' small steps from the k-mesh to the true extrema, and the spin–orbit shift"], "caution": "Some of these results are doubtful; see the notes after them.", "electron_barrier_eV": 0.84, "hole_barrier_eV": 0.38, "hse06_band_gap_eV": 1.23, "interface_energy_J_per_m2": 1.2, "interface_energy_with_no_reservoir_J_per_m2": 1.38, "values_are": "means over the cells", "cells_without_a_result": 0, "barrier_standard_error_eV": 0.11, "barrier_standard_error_is": "from these cells' scatter", "chemical_potentials_against_the_elements_eV": {"Ga": -0.45, "As": -0.45, "V": -1.15, "N": -1.15}, "cells": [{"contact_face": "(100)", "contact_strains_percent": [-2.2, -2.2], "area_angstrom2": 64.3, "formula": "As32Ga32N56V56", "electron_barrier_eV": 0.95, "hole_barrier_eV": 0.28, "interface_energy_J_per_m2": 1.22, "k_mesh": [4, 4, 1], "largest_force_eV_per_angstrom": 0.288, "relaxation_settled": false, "thickest_mixed_layer_angstrom": 0.0, "contact_atoms": 112, "contact_atoms_over_3.6_angstrom_from_the_semiconductors": 84, "structure_from_the_learned_potential": {"lattice_angstrom": [[8.019, 0.0, 0.0], [0.0, 8.019, 0.0], [0.098, -0.053, 37.87]], "species": ["N", "N", "N", "N", "N", "N", "N", "N", "V", "V", "V", "V", "V", "V", "V", "V", "V", "V", "V", "V", "V", "V", "V", "V", "N", "N", "N", "N", "N", "N", "N", "N", "Ga", "Ga", "As", "As", "As", "As", "Ga", "Ga", "Ga", "Ga", "As", "As", "As", "As", "Ga", "Ga", "Ga", "Ga", "As", "As", "As", "As", "Ga", "Ga", "Ga", "Ga", "As", "As", "As", "As", "Ga", "Ga", "Ga", "Ga", "As", "As", "As", "As", "Ga", "Ga", "Ga", "Ga", "As", "As", "As", "As", "Ga", "Ga", "Ga", "Ga", "As", "As", "As", "As", "Ga", "Ga", "Ga", "Ga", "As", "As", "As", "As", "Ga", "Ga", "N", "N", "N", "N", "N", "N", "N", "N", "V", "V", "V", "V", "V", "V", "V", "V", "V", "V", "V", "V", "V", "V", "V", "V", "N", "N", "N", "N", "N", "N", "N", "N", "N", "N", "N", "N", "N", "N", "N", "N", "V", "V", "V", "V", "V", "V", "V", "V", "N", "N", "N", "N", "N", "N", "N", "N", "V", "V", "V", "V", "V", "V", "V", "V", "N", "N", "N", "N", "N", "N", "N", "N", "V", "V", "V", "V", "V", "V", "V", "V"], "cartesian_positions_angstrom": [[7.976, 6.023, -13.451], [3.982, 1.985, -13.4], [7.992, 2.012, -13.418], [3.985, 5.986, -13.395], [2.104, -0.074, -13.295], [6.11, -0.037, -13.31], [2.081, 3.944, -13.302], [6.075, 3.997, -13.368], [5.954, 1.967, -13.287], [1.931, 5.926, -13.299], [1.951, 1.914, -13.282], [5.959, 5.971, -13.183], [0.1, 4.059, -13.272], [0.128, 8.019, -13.267], [4.132, 7.995, -13.223], [4.116, 3.998, -13.175], [0.068, 1.994, -11.475], [4.06, 5.986, -11.432], [4.072, 1.991, -11.446], [0.075, 5.97, -11.418], [5.936, 3.953, -11.245], [5.951, 0.083, -11.262], [1.986, 3.938, -11.247], [1.98, 0.107, -11.259], [-0.002, 3.973, -11.26], [6.052, 2.006, -11.252], [0.016, 0.011, -11.258], [2.036, 6.001, -11.233], [6.042, 6.011, -11.183], [2.04, 2.0, -11.223], [4.002, 3.99, -11.143], [4.014, -0.007, -11.189], [6.711, 6.004, -9.146], [1.366, 5.996, -9.122], [6.012, 3.776, -8.548], [6.016, 0.214, -8.558], [2.013, 3.761, -8.535], [2.023, 0.212, -8.552], [4.018, 4.0, -7.113], [4.023, 8.025, -7.115], [0.006, 0.093, -7.105], [-0.001, 3.916, -7.093], [4.011, 6.012, -5.688], [4.013, 2.002, -5.66], [8.018, 6.015, -5.72], [8.019, 2.0, -5.601], [6.015, 2.005, -4.253], [6.015, 6.015, -4.253], [2.005, 2.005, -4.253], [2.005, 6.015, -4.253], [6.015, 4.01, -2.835], [6.015, 0.0, -2.835], [2.005, 4.01, -2.835], [2.005, 0.0, -2.835], [0.0, 0.0, -1.418], [0.0, 4.01, -1.418], [4.01, 0.0, -1.418], [4.01, 4.01, -1.418], [0.0, 2.005, 0.0], [0.0, 6.015, 0.0], [4.01, 2.005, 0.0], [4.01, 6.015, 0.0], [2.005, 6.015, 1.418], [2.005, 2.005, 1.418], [6.015, 6.015, 1.418], [6.015, 2.005, 1.418], [2.005, 0.0, 2.835], [2.005, 4.01, 2.835], [6.015, 0.0, 2.835], [6.015, 4.01, 2.835], [4.01, 4.01, 4.253], [4.01, 0.0, 4.253], [8.019, 4.01, 4.253], [8.019, 0.0, 4.253], [3.993, 6.016, 5.671], [3.992, 2.003, 5.671], [8.035, 6.015, 5.669], [8.036, 2.003, 5.669], [6.015, 1.979, 7.057], [6.016, 6.045, 7.058], [2.003, 2.022, 7.136], [2.003, 6.004, 7.136], [6.014, 4.01, 8.403], [6.014, 0.002, 8.493], [1.998, 8.021, 8.543], [1.999, 4.012, 8.592], [4.126, 4.011, 9.936], [7.895, 4.012, 9.944], [4.017, 0.003, 9.952], [8.004, 0.003, 9.965], [4.253, 6.027, 11.378], [7.797, 6.024, 11.4], [4.253, 1.998, 11.377], [7.804, 2.003, 11.398], [2.018, 5.35, 11.962], [2.022, 2.684, 11.959], [4.055, 0.006, 14.001], [8.044, 0.005, 14.034], [6.008, 6.016, 14.086], [2.008, 6.019, 14.038], [2.007, 2.002, 14.044], [8.032, 4.014, 14.086], [6.008, 2.006, 14.073], [4.07, 4.014, 14.102], [4.04, 6.082, 14.121], [7.914, 6.053, 14.118], [7.91, 1.994, 14.116], [4.042, 1.965, 14.12], [2.084, 4.011, 14.246], [2.078, -0.001, 14.271], [6.059, 0.001, 14.295], [6.069, 4.006, 14.306], [3.973, -0.029, 16.051], [7.991, -0.034, 16.05], [-0.025, 3.973, 16.064], [3.955, 3.979, 16.068], [2.139, 6.001, 16.047], [6.142, 6.012, 16.095], [2.141, 2.012, 16.047], [6.142, 2.004, 16.09], [0.097, 1.983, 16.22], [4.09, 5.986, 16.236], [8.113, 5.987, 16.223], [4.089, 1.989, 16.239], [2.0, 8.01, 16.23], [6.008, 4.004, 16.261], [6.011, 8.011, 16.253], [2.0, 3.999, 16.285], [6.101, 2.008, 18.24], [4.0, -0.026, 18.237], [6.094, 6.018, 18.281], [4.012, 3.987, 18.3], [2.092, 2.005, 18.239], [-0.01, -0.029, 18.238], [2.089, 6.021, 18.227], [-0.006, 3.981, 18.252], [1.962, 4.032, 18.422], [0.137, 1.944, 18.368], [1.961, 0.017, 18.431], [0.132, 5.962, 18.368], [5.968, 4.033, 18.437], [4.137, 1.944, 18.381], [5.966, 0.034, 18.43], [4.14, 5.96, 18.368], [3.983, 2.066, 20.36], [2.101, -0.03, 20.451], [3.979, 6.076, 20.347], [2.115, 3.982, 20.458], [-0.028, 2.046, 20.347], [6.108, -0.057, 20.444], [-0.03, 6.057, 20.351], [6.134, 3.942, 20.394], [0.158, 4.077, 20.303], [5.962, 1.913, 20.298], [0.132, 0.061, 20.301], [5.964, 5.933, 20.385], [4.142, 4.092, 20.412], [1.958, 1.955, 20.302], [4.131, 0.08, 20.307], [1.954, 5.965, 20.283], [2.086, 1.992, 22.439], [0.079, -0.064, 22.426], [2.088, 6.005, 22.432], [0.078, 3.94, 22.427], [6.093, 1.999, 22.425], [4.089, -0.066, 22.451], [6.091, 6.012, 22.479], [4.086, 3.942, 22.499], [6.062, 4.049, 22.372], [4.117, 1.888, 22.32], [6.063, 0.037, 22.582], [4.127, 5.9, 22.302], [2.043, 4.051, 22.602], [0.114, 1.891, 22.313], [2.052, 0.026, 22.599], [0.1, 5.905, 22.334]]}, "structure_relaxed_in_r2scan": {"lattice_angstrom": [[8.019, 0.0, 0.0], [0.0, 8.019, 0.0], [0.06, 0.058, 37.907]], "species": ["N", "N", "N", "N", "N", "N", "N", "N", "V", "V", "V", "V", "V", "V", "V", "V", "V", "V", "V", "V", "V", "V", "V", "V", "N", "N", "N", "N", "N", "N", "N", "N", "Ga", "Ga", "As", "As", "As", "As", "Ga", "Ga", "Ga", "Ga", "As", "As", "As", "As", "Ga", "Ga", "Ga", "Ga", "As", "As", "As", "As", "Ga", "Ga", "Ga", "Ga", "As", "As", "As", "As", "Ga", "Ga", "Ga", "Ga", "As", "As", "As", "As", "Ga", "Ga", "Ga", "Ga", "As", "As", "As", "As", "Ga", "Ga", "Ga", "Ga", "As", "As", "As", "As", "Ga", "Ga", "Ga", "Ga", "As", "As", "As", "As", "Ga", "Ga", "N", "N", "N", "N", "N", "N", "N", "N", "V", "V", "V", "V", "V", "V", "V", "V", "V", "V", "V", "V", "V", "V", "V", "V", "N", "N", "N", "N", "N", "N", "N", "N", "N", "N", "N", "N", "N", "N", "N", "N", "V", "V", "V", "V", "V", "V", "V", "V", "N", "N", "N", "N", "N", "N", "N", "N", "V", "V", "V", "V", "V", "V", "V", "V", "N", "N", "N", "N", "N", "N", "N", "N", "V", "V", "V", "V", "V", "V", "V", "V"], "cartesian_positions_angstrom": [[7.912, 6.064, -13.385], [3.98, 2.005, -13.401], [8.012, 2.054, -13.358], [3.933, 6.02, -13.361], [1.945, -0.028, -13.333], [5.944, -0.081, -13.324], [1.95, 3.96, -13.325], [5.954, 3.958, -13.406], [5.997, 1.913, -13.494], [1.902, 5.946, -13.43], [2.001, 1.97, -13.178], [5.926, 5.925, -13.13], [-0.077, 4.088, -13.303], [-0.1, 8.083, -13.457], [3.956, 8.024, -13.194], [3.966, 4.038, -13.169], [-0.034, 2.027, -11.466], [4.016, 5.988, -11.405], [3.899, 1.976, -11.45], [-0.106, 5.972, -11.416], [5.902, 4.034, -11.302], [5.871, -0.008, -11.296], [2.008, 3.87, -11.265], [2.017, 0.113, -11.286], [-0.058, 3.998, -11.252], [5.958, 1.986, -11.413], [-0.071, 0.02, -11.376], [1.942, 5.998, -11.267], [5.962, 6.024, -11.065], [1.92, 1.989, -11.122], [3.954, 3.985, -11.102], [3.938, -0.017, -11.107], [6.663, 6.018, -8.977], [1.392, 6.012, -9.158], [6.004, 3.75, -8.554], [6.01, 0.269, -8.551], [2.007, 3.779, -8.541], [2.004, 0.227, -8.547], [4.016, 4.011, -7.128], [4.013, 8.023, -7.131], [0.006, 0.102, -7.102], [-0.0, 3.912, -7.108], [4.013, 6.016, -5.696], [4.006, 2.007, -5.676], [8.015, 6.016, -5.721], [8.019, 2.007, -5.607], [6.015, 2.005, -4.253], [6.015, 6.015, -4.253], [2.005, 2.005, -4.253], [2.005, 6.015, -4.253], [6.015, 4.01, -2.835], [6.015, 0.0, -2.835], [2.005, 4.01, -2.835], [2.005, 0.0, -2.835], [0.0, 0.0, -1.418], [0.0, 4.01, -1.418], [4.01, 0.0, -1.418], [4.01, 4.01, -1.418], [0.0, 2.005, 0.0], [0.0, 6.015, 0.0], [4.01, 2.005, 0.0], [4.01, 6.015, 0.0], [2.005, 6.015, 1.418], [2.005, 2.005, 1.418], [6.015, 6.015, 1.418], [6.015, 2.005, 1.418], [2.005, 0.0, 2.835], [2.005, 4.01, 2.835], [6.015, 0.0, 2.835], [6.015, 4.01, 2.835], [4.01, 4.01, 4.253], [4.01, 0.0, 4.253], [8.019, 4.01, 4.253], [8.019, 0.0, 4.253], [4.002, 6.018, 5.669], [4.0, 2.003, 5.674], [8.044, 6.019, 5.673], [8.046, 2.002, 5.678], [6.023, 1.97, 7.057], [6.024, 6.058, 7.053], [2.017, 2.018, 7.143], [2.017, 6.009, 7.132], [6.035, 4.016, 8.394], [6.029, 0.003, 8.51], [2.018, 8.018, 8.553], [2.022, 4.021, 8.59], [4.158, 4.018, 9.932], [7.911, 4.015, 9.936], [4.031, -0.007, 9.973], [8.027, -0.011, 9.973], [4.288, 6.022, 11.389], [7.786, 6.021, 11.389], [4.266, 2.007, 11.369], [7.822, 2.002, 11.371], [2.026, 5.368, 11.89], [2.033, 2.627, 11.969], [4.014, 0.053, 13.959], [8.021, 0.051, 13.943], [6.029, 6.034, 14.126], [2.026, 6.0, 13.908], [2.023, 2.027, 14.058], [8.02, 4.04, 14.101], [6.033, 2.012, 13.917], [4.049, 4.04, 14.126], [4.064, 6.12, 14.142], [8.013, 6.122, 14.125], [7.871, 1.988, 14.076], [4.188, 1.992, 14.091], [2.016, 4.011, 14.255], [1.999, -0.086, 14.264], [6.008, 0.023, 14.294], [6.024, 3.976, 14.291], [4.066, 0.008, 16.033], [8.043, 0.009, 16.016], [0.136, 4.012, 16.089], [3.932, 4.022, 16.137], [2.006, 6.183, 15.946], [6.028, 6.15, 16.121], [2.025, 2.186, 16.042], [6.04, 2.091, 16.023], [0.029, 2.033, 16.173], [4.012, 6.042, 16.227], [8.046, 6.038, 16.223], [4.029, 2.039, 16.183], [2.039, 8.136, 16.229], [6.032, 4.085, 16.203], [6.054, 8.123, 16.249], [2.036, 4.156, 16.293], [6.074, 2.083, 18.144], [4.008, 0.052, 18.232], [6.041, 6.087, 18.315], [4.015, 4.059, 18.33], [2.061, 2.108, 18.221], [-0.019, 0.002, 18.183], [2.028, 6.118, 18.178], [0.0, 4.011, 18.215], [1.959, 4.132, 18.431], [0.082, 1.966, 18.433], [1.947, 0.126, 18.39], [0.084, 5.992, 18.419], [6.03, 4.074, 18.372], [4.108, 2.007, 18.426], [6.003, 0.13, 18.409], [4.003, 6.046, 18.318], [3.97, 2.131, 20.413], [2.058, 0.039, 20.43], [3.955, 6.124, 20.325], [2.048, 4.06, 20.46], [-0.05, 2.128, 20.453], [6.06, 0.035, 20.447], [-0.036, 6.132, 20.446], [6.063, 4.039, 20.348], [0.073, 4.161, 20.238], [5.949, 2.0, 20.187], [0.086, 0.154, 20.217], [5.951, 6.041, 20.461], [4.077, 4.142, 20.559], [1.918, 2.021, 20.271], [4.075, 0.131, 20.289], [1.931, 6.034, 20.196], [2.003, 2.056, 22.464], [0.008, 0.044, 22.363], [2.08, 6.102, 22.405], [-0.018, 4.07, 22.445], [6.023, 2.104, 22.339], [4.021, 0.053, 22.485], [6.054, 6.089, 22.554], [3.97, 4.064, 22.582], [5.933, 4.108, 22.338], [4.067, 2.065, 22.41], [6.067, 0.151, 22.59], [4.115, 6.02, 22.304], [1.952, 4.18, 22.582], [-0.047, 2.023, 22.536], [1.954, 0.002, 22.596], [0.105, 6.054, 22.56]]}}, {"contact_face": "(100)", "contact_strains_percent": [-2.2, -2.2], "area_angstrom2": 80.4, "formula": "As45Ga40N69V70", "electron_barrier_eV": 0.74, "hole_barrier_eV": 0.49, "interface_energy_J_per_m2": 1.19, "rough_electron_barriers_at_the_semiconductors_upper_and_lower_faces_from_the_field_in_its_middle_eV": [0.85, 0.63], "k_mesh": [4, 4, 1], "largest_force_eV_per_angstrom": 0.117, "relaxation_settled": true, "thickest_mixed_layer_angstrom": 0.0, "contact_atoms": 139, "contact_atoms_over_3.6_angstrom_from_the_semiconductors": 103, "structure_from_the_learned_potential": {"lattice_angstrom": [[4.01, 8.019, 0.0], [-8.019, 4.01, 0.0], [-0.591, -4.192, 40.131]], "species": ["N", "N", "N", "N", "N", "N", "N", "N", "N", "N", "V", "V", "V", "V", "V", "V", "V", "V", "V", "V", "V", "V", "V", "V", "V", "V", "N", "V", "N", "V", "V", "V", "N", "N", "N", "N", "N", "N", "N", "As", "As", "As", "As", "As", "Ga", "Ga", "Ga", "Ga", "Ga", "As", "As", "As", "As", "As", "Ga", "Ga", "Ga", "Ga", "Ga", "As", "As", "As", "As", "As", "Ga", "Ga", "Ga", "Ga", "Ga", "As", "As", "As", "As", "As", "Ga", "Ga", "Ga", "Ga", "Ga", "As", "As", "As", "As", "As", "Ga", "Ga", "Ga", "Ga", "Ga", "As", "As", "As", "As", "As", "Ga", "Ga", "Ga", "Ga", "Ga", "As", "As", "As", "As", "As", "Ga", "Ga", "Ga", "Ga", "Ga", "As", "As", "As", "As", "As", "Ga", "Ga", "Ga", "Ga", "Ga", "As", "As", "As", "As", "As", "N", "N", "N", "N", "V", "V", "N", "N", "V", "V", "N", "N", "V", "V", "N", "N", "V", "V", "V", "V", "V", "V", "V", "V", "V", "V", "V", "V", "V", "V", "N", "N", "N", "N", "N", "N", "N", "N", "N", "N", "N", "N", "N", "N", "N", "N", "N", "N", "N", "N", "V", "V", "V", "V", "V", "V", "V", "V", "V", "V", "N", "N", "N", "N", "N", "N", "N", "N", "N", "N", "V", "V", "V", "V", "V", "V", "V", "V", "V", "V", "N", "N", "N", "N", "N", "N", "N", "N", "N", "N", "V", "V", "V", "V", "V", "V", "V", "V", "V", "V"], "cartesian_positions_angstrom": [[-2.027, 2.043, -15.907], [-3.607, 10.873, -15.865], [-4.439, 5.228, -15.859], [-4.789, 2.364, -15.871], [-7.186, 5.551, -15.861], [1.642, 7.181, -15.851], [-3.986, 7.976, -15.814], [-1.58, 4.754, -15.852], [-1.224, 7.651, -15.818], [1.216, 4.424, -15.804], [-0.026, 6.042, -15.712], [-3.283, 3.665, -15.709], [-0.834, 0.476, -15.724], [-0.327, 3.141, -15.673], [0.448, 8.758, -15.682], [-2.762, 6.345, -15.648], [2.897, 5.594, -15.645], [-5.672, 6.794, -15.633], [-2.444, 9.299, -15.647], [-5.961, 3.933, -15.601], [-1.982, 1.983, -13.922], [-4.007, 8.012, -13.855], [-1.589, 4.816, -13.866], [1.579, 7.216, -13.87], [-1.172, 7.618, -13.822], [1.177, 4.397, -13.82], [-3.174, 3.625, -13.785], [-0.773, 10.378, -13.759], [3.18, 8.377, -13.776], [-4.355, 5.294, -13.749], [-3.635, 10.713, -13.746], [0.721, 1.65, -13.747], [0.441, 8.807, -13.67], [2.764, 5.576, -13.647], [-0.442, 3.218, -13.66], [-2.76, 6.44, -13.635], [-6.008, 3.999, -13.676], [-5.637, 6.839, -13.603], [-2.383, 9.18, -13.602], [0.006, 6.007, -11.903], [-4.099, 5.157, -11.199], [-3.918, 10.868, -11.199], [-4.118, 2.651, -11.176], [0.115, 1.345, -11.174], [1.95, 6.147, -10.147], [-1.945, 5.869, -10.142], [-2.003, 1.998, -9.924], [-5.989, 5.827, -9.734], [-2.027, 10.21, -9.728], [-5.993, 8.063, -8.709], [-2.022, 7.969, -8.708], [-1.875, 4.005, -8.516], [1.889, 8.008, -8.522], [-6.016, 4.011, -8.167], [-4.009, 8.018, -7.216], [0.1, 4.019, -7.122], [-0.088, 8.0, -7.125], [3.89, 8.009, -7.001], [-3.89, 4.015, -7.005], [-4.003, 1.972, -5.667], [-3.99, 6.061, -5.685], [-4.029, 9.971, -5.682], [-0.007, 2.032, -5.666], [0.001, 6.008, -5.687], [2.005, 6.015, -4.253], [-2.005, 2.005, -4.253], [-2.005, 6.015, -4.253], [-2.005, 10.024, -4.253], [-6.015, 6.015, -4.253], [2.005, 8.019, -2.835], [-2.005, 4.01, -2.835], [-2.005, 8.019, -2.835], [-6.015, 4.01, -2.835], [2.005, 4.01, -2.835], [-4.01, 8.019, -1.418], [4.01, 8.019, -1.418], [0.0, 4.01, -1.418], [0.0, 8.019, -1.418], [-4.01, 4.01, -1.418], [-4.01, 10.024, 0.0], [0.0, 2.005, 0.0], [0.0, 6.015, 0.0], [-4.01, 2.005, 0.0], [-4.01, 6.015, 0.0], [-2.005, 6.015, 1.418], [-2.005, 10.024, 1.418], [-6.015, 6.015, 1.418], [2.005, 6.015, 1.418], [-2.005, 2.005, 1.418], [-2.005, 8.019, 2.835], [-6.015, 4.01, 2.835], [2.005, 4.01, 2.835], [2.005, 8.019, 2.835], [-2.005, 4.01, 2.835], [0.0, 4.01, 4.253], [0.0, 8.019, 4.253], [-4.01, 4.01, 4.253], [-4.01, 8.019, 4.253], [0.0, 0.0, 4.253], [-0.004, 6.015, 5.686], [-3.967, 1.996, 5.687], [-4.006, 5.999, 5.658], [-4.019, 10.039, 5.658], [-0.039, 2.013, 5.684], [-1.996, 9.969, 7.034], [-6.026, 6.075, 7.037], [2.013, 6.136, 7.103], [-2.019, 5.897, 7.105], [-2.003, 2.006, 7.204], [-6.019, 4.01, 8.365], [-1.98, 7.916, 8.412], [1.974, 4.117, 8.414], [2.032, 8.07, 8.702], [-2.038, 3.96, 8.701], [-4.013, 8.021, 9.74], [-4.2, 3.988, 9.987], [-7.836, 4.037, 9.991], [-0.107, 7.927, 10.002], [0.097, 4.104, 10.005], [-4.597, 6.13, 11.243], [-3.422, 9.916, 11.242], [-0.915, 9.906, 11.316], [0.916, 2.132, 11.321], [0.001, 6.017, 11.496], [-2.57, 7.844, 13.689], [-5.438, 8.216, 13.695], [-2.982, 5.019, 13.761], [2.997, 7.03, 13.76], [-4.197, 6.632, 13.834], [-3.812, 9.422, 13.833], [0.21, 7.517, 13.841], [-0.194, 4.538, 13.854], [-1.322, 6.196, 13.873], [1.332, 5.863, 13.875], [-3.346, 2.22, 13.971], [-0.65, 1.809, 13.97], [-0.998, 9.186, 13.925], [1.011, 2.861, 13.935], [-2.198, 10.696, 13.991], [-5.807, 5.361, 13.994], [-4.526, 3.788, 14.106], [-7.488, 4.25, 14.109], [1.853, 8.563, 14.117], [-1.836, 3.488, 14.12], [-2.667, 7.777, 15.687], [-5.336, 8.275, 15.69], [-2.948, 5.094, 15.816], [2.958, 6.941, 15.814], [0.25, 7.369, 15.822], [-0.248, 4.665, 15.835], [-5.933, 5.472, 16.022], [-2.078, 10.581, 16.017], [-3.516, 2.215, 16.029], [-0.487, 1.808, 16.027], [-3.763, 9.418, 15.972], [-4.242, 6.632, 15.97], [-1.395, 6.255, 15.983], [1.404, 5.783, 15.983], [1.024, 3.116, 15.955], [-1.013, 8.927, 15.951], [-4.595, 3.907, 16.003], [1.823, 8.632, 16.049], [-7.425, 4.124, 16.005], [-1.813, 3.404, 16.055], [-3.38, 2.188, 18.126], [0.189, 7.431, 18.019], [-0.177, 4.605, 18.043], [-0.614, 1.83, 18.13], [-2.22, 10.648, 18.124], [-2.578, 7.807, 18.014], [-3.026, 5.05, 18.006], [3.04, 6.994, 18.014], [-5.428, 8.246, 17.999], [-5.784, 5.401, 18.125], [-3.793, 9.333, 18.161], [-4.215, 6.719, 18.153], [-4.587, 3.727, 17.948], [-1.011, 9.11, 17.915], [1.406, 5.886, 18.165], [1.023, 2.933, 17.917], [-7.424, 4.304, 17.949], [-1.394, 6.153, 18.165], [-1.815, 3.509, 18.199], [1.822, 8.529, 18.202], [-1.023, 8.988, 20.075], [-1.366, 6.316, 20.13], [-1.825, 3.332, 20.163], [1.842, 8.72, 20.159], [-3.792, 9.528, 20.134], [-4.204, 6.532, 20.128], [-4.566, 3.858, 20.097], [1.39, 5.726, 20.122], [1.048, 3.058, 20.083], [-7.443, 4.18, 20.099], [-5.278, 8.203, 20.086], [-5.88, 5.389, 20.287], [-2.118, 10.665, 20.284], [-2.712, 7.857, 20.125], [-0.306, 4.606, 20.16], [-0.475, 1.835, 20.306], [2.894, 7.041, 20.108], [-2.873, 5.014, 20.089], [-3.52, 2.197, 20.313], [0.325, 7.44, 20.109], [-2.561, 7.793, 22.206], [-3.018, 5.027, 22.233], [-3.361, 2.194, 22.329], [0.175, 7.463, 22.202], [-5.416, 8.252, 22.193], [-5.746, 5.392, 22.327], [-2.236, 10.673, 22.329], [-0.14, 4.58, 22.25], [-0.619, 1.832, 22.33], [3.057, 7.013, 22.236], [1.048, 2.915, 22.111], [-7.393, 4.308, 22.131], [-3.739, 9.347, 22.115], [-4.217, 6.708, 22.112], [-1.797, 3.498, 22.133], [1.828, 8.548, 22.128], [1.401, 5.938, 22.07], [-4.599, 3.732, 22.131], [-1.03, 9.122, 22.122], [-1.367, 6.117, 22.106]]}, "structure_relaxed_in_r2scan": {"lattice_angstrom": [[4.01, 8.019, 0.0], [-8.019, 4.01, 0.0], [-0.594, -4.199, 40.049]], "species": ["N", "N", "N", "N", "N", "N", "N", "N", "N", "N", "V", "V", "V", "V", "V", "V", "V", "V", "V", "V", "V", "V", "V", "V", "V", "V", "N", "V", "N", "V", "V", "V", "N", "N", "N", "N", "N", "N", "N", "As", "As", "As", "As", "As", "Ga", "Ga", "Ga", "Ga", "Ga", "As", "As", "As", "As", "As", "Ga", "Ga", "Ga", "Ga", "Ga", "As", "As", "As", "As", "As", "Ga", "Ga", "Ga", "Ga", "Ga", "As", "As", "As", "As", "As", "Ga", "Ga", "Ga", "Ga", "Ga", "As", "As", "As", "As", "As", "Ga", "Ga", "Ga", "Ga", "Ga", "As", "As", "As", "As", "As", "Ga", "Ga", "Ga", "Ga", "Ga", "As", "As", "As", "As", "As", "Ga", "Ga", "Ga", "Ga", "Ga", "As", "As", "As", "As", "As", "Ga", "Ga", "Ga", "Ga", "Ga", "As", "As", "As", "As", "As", "N", "N", "N", "N", "V", "V", "N", "N", "V", "V", "N", "N", "V", "V", "N", "N", "V", "V", "V", "V", "V", "V", "V", "V", "V", "V", "V", "V", "V", "V", "N", "N", "N", "N", "N", "N", "N", "N", "N", "N", "N", "N", "N", "N", "N", "N", "N", "N", "N", "N", "V", "V", "V", "V", "V", "V", "V", "V", "V", "V", "N", "N", "N", "N", "N", "N", "N", "N", "N", "N", "V", "V", "V", "V", "V", "V", "V", "V", "V", "V", "N", "N", "N", "N", "N", "N", "N", "N", "N", "N", "V", "V", "V", "V", "V", "V", "V", "V", "V", "V"], "cartesian_positions_angstrom": [[-1.975, 2.007, -15.867], [-3.582, 10.842, -15.836], [-4.412, 5.204, -15.803], [-4.804, 2.416, -15.82], [-7.217, 5.579, -15.834], [1.605, 7.204, -15.764], [-3.995, 8.001, -15.701], [-1.581, 4.79, -15.784], [-1.199, 7.642, -15.702], [1.218, 4.406, -15.696], [0.006, 6.023, -15.649], [-3.229, 3.588, -15.659], [-0.792, 0.366, -15.692], [-0.388, 3.149, -15.658], [0.465, 8.878, -15.626], [-2.802, 6.37, -15.592], [2.842, 5.62, -15.582], [-5.644, 6.743, -15.576], [-2.373, 9.305, -15.643], [-5.992, 4.029, -15.566], [-2.008, 2.014, -13.865], [-4.022, 8.031, -13.783], [-1.524, 4.852, -13.799], [1.549, 7.207, -13.78], [-1.231, 7.624, -13.748], [1.266, 4.394, -13.742], [-3.15, 3.662, -13.71], [-0.732, 10.337, -13.728], [3.177, 8.391, -13.759], [-4.294, 5.325, -13.703], [-3.718, 10.718, -13.73], [0.79, 1.684, -13.744], [0.432, 8.78, -13.586], [2.75, 5.593, -13.506], [-0.409, 3.245, -13.648], [-2.749, 6.463, -13.518], [-6.002, 4.002, -13.678], [-5.604, 6.822, -13.478], [-2.395, 9.225, -13.546], [-0.003, 6.006, -11.82], [-4.101, 5.127, -11.156], [-3.917, 10.916, -11.173], [-4.118, 2.642, -11.152], [0.115, 1.369, -11.166], [1.974, 6.15, -10.119], [-1.97, 5.878, -10.112], [-2.002, 2.003, -9.936], [-5.992, 5.839, -9.73], [-2.031, 10.203, -9.732], [-5.978, 8.066, -8.671], [-2.039, 7.976, -8.674], [-1.894, 4.002, -8.503], [1.895, 8.023, -8.505], [-6.017, 4.01, -8.161], [-4.007, 8.019, -7.185], [0.094, 4.02, -7.122], [-0.095, 8.009, -7.124], [3.894, 8.019, -7.001], [-3.895, 4.009, -7.002], [-4.006, 1.971, -5.66], [-3.994, 6.056, -5.677], [-4.027, 9.982, -5.677], [-0.004, 2.039, -5.659], [0.001, 6.015, -5.686], [2.005, 6.015, -4.253], [-2.005, 2.005, -4.253], [-2.005, 6.015, -4.253], [-2.005, 10.024, -4.253], [-6.015, 6.015, -4.253], [2.005, 8.019, -2.835], [-2.005, 4.01, -2.835], [-2.005, 8.019, -2.835], [-6.015, 4.01, -2.835], [2.005, 4.01, -2.835], [-4.01, 8.019, -1.418], [4.01, 8.019, -1.418], [0.0, 4.01, -1.418], [0.0, 8.019, -1.418], [-4.01, 4.01, -1.418], [-4.01, 10.024, 0.0], [0.0, 2.005, 0.0], [0.0, 6.015, 0.0], [-4.01, 2.005, 0.0], [-4.01, 6.015, 0.0], [-2.005, 6.015, 1.418], [-2.005, 10.024, 1.418], [-6.015, 6.015, 1.418], [2.005, 6.015, 1.418], [-2.005, 2.005, 1.418], [-2.005, 8.019, 2.835], [-6.015, 4.01, 2.835], [2.005, 4.01, 2.835], [2.005, 8.019, 2.835], [-2.005, 4.01, 2.835], [0.0, 4.01, 4.253], [0.0, 8.019, 4.253], [-4.01, 4.01, 4.253], [-4.01, 8.019, 4.253], [0.0, 0.0, 4.253], [0.001, 6.015, 5.673], [-3.971, 1.997, 5.681], [-4.002, 6.001, 5.654], [-4.017, 10.038, 5.654], [-0.04, 2.013, 5.681], [-1.996, 9.975, 7.038], [-6.023, 6.066, 7.037], [2.014, 6.136, 7.093], [-2.013, 5.891, 7.092], [-2.005, 2.006, 7.19], [-6.014, 4.012, 8.38], [-1.985, 7.916, 8.388], [1.986, 4.112, 8.393], [2.026, 8.068, 8.679], [-2.026, 3.961, 8.683], [-4.007, 8.023, 9.732], [-4.182, 3.982, 9.993], [-7.848, 4.038, 9.989], [-0.112, 7.937, 9.981], [0.111, 4.093, 9.986], [-4.593, 6.129, 11.185], [-3.422, 9.918, 11.185], [-0.938, 9.892, 11.286], [0.947, 2.131, 11.286], [-0.001, 6.016, 11.461], [-2.605, 7.866, 13.575], [-5.428, 8.196, 13.6], [-2.987, 4.994, 13.613], [2.99, 7.05, 13.612], [-4.125, 6.588, 13.759], [-3.863, 9.481, 13.765], [0.195, 7.481, 13.811], [-0.184, 4.587, 13.844], [-1.399, 6.218, 13.808], [1.388, 5.862, 13.806], [-3.381, 2.196, 13.923], [-0.657, 1.849, 13.87], [-1.042, 9.075, 13.87], [1.015, 2.916, 13.878], [-2.188, 10.679, 13.935], [-5.822, 5.383, 13.946], [-4.532, 3.814, 14.033], [-7.517, 4.24, 14.016], [1.849, 8.588, 14.038], [-1.833, 3.486, 14.043], [-2.637, 7.739, 15.619], [-5.374, 8.33, 15.602], [-2.967, 5.119, 15.704], [2.953, 6.931, 15.7], [0.289, 7.413, 15.796], [-0.291, 4.622, 15.825], [-5.949, 5.484, 16.008], [-2.078, 10.57, 15.982], [-3.512, 2.2, 15.996], [-0.506, 1.829, 15.943], [-3.76, 9.424, 15.879], [-4.264, 6.642, 15.866], [-1.374, 6.256, 15.917], [1.373, 5.785, 15.916], [1.03, 3.131, 15.898], [-1.027, 8.912, 15.887], [-4.605, 3.91, 15.918], [1.846, 8.649, 15.976], [-7.431, 4.128, 15.901], [-1.85, 3.39, 15.978], [-3.372, 2.19, 18.08], [0.205, 7.422, 18.021], [-0.192, 4.63, 18.047], [-0.609, 1.831, 18.045], [-2.221, 10.643, 18.076], [-2.586, 7.818, 17.956], [-3.065, 5.06, 17.847], [3.073, 6.996, 17.866], [-5.433, 8.248, 17.94], [-5.783, 5.416, 18.093], [-3.802, 9.367, 18.114], [-4.233, 6.696, 18.094], [-4.603, 3.734, 17.858], [-0.985, 9.11, 17.849], [1.447, 5.888, 18.151], [1.007, 2.962, 17.865], [-7.389, 4.298, 17.843], [-1.44, 6.154, 18.131], [-1.86, 3.514, 18.095], [1.872, 8.531, 18.138], [-1.025, 8.968, 20.0], [-1.389, 6.299, 20.075], [-1.812, 3.323, 20.105], [1.835, 8.739, 20.107], [-3.799, 9.559, 20.076], [-4.188, 6.502, 20.071], [-4.565, 3.883, 20.029], [1.402, 5.734, 20.08], [1.047, 3.088, 20.017], [-7.43, 4.162, 20.027], [-5.254, 8.185, 20.018], [-5.897, 5.418, 20.248], [-2.085, 10.65, 20.242], [-2.735, 7.873, 20.088], [-0.312, 4.608, 20.232], [-0.446, 1.823, 20.254], [2.894, 7.072, 19.905], [-2.871, 4.976, 19.861], [-3.539, 2.202, 20.262], [0.324, 7.448, 20.139], [-2.573, 7.798, 22.143], [-2.98, 5.007, 22.184], [-3.383, 2.248, 22.297], [0.155, 7.465, 22.208], [-5.403, 8.249, 22.135], [-5.755, 5.396, 22.315], [-2.236, 10.656, 22.306], [-0.111, 4.577, 22.28], [-0.602, 1.801, 22.297], [3.008, 7.039, 22.145], [1.053, 2.918, 22.023], [-7.395, 4.283, 22.037], [-3.759, 9.378, 22.02], [-4.208, 6.677, 22.03], [-1.718, 3.465, 22.09], [1.754, 8.625, 22.08], [1.354, 5.907, 21.993], [-4.633, 3.752, 22.032], [-1.016, 9.102, 22.021], [-1.331, 6.126, 22.015]]}}], "notes_on_the_results": {"notes": ["in cell 2 the two interfaces together are rich in the semiconductor's anions, as the search could choose among a face's endings and add atoms; a real contact with fewer to draw on could have another barrier", "the relaxation of cell 1 stopped before it had settled, so those values aren't a fully relaxed interface's", "at this strain the contact's ideal crystal is unstable, and distorts in the cell as it does in the bulk; the interface energy is rough, since a thin film needn't distort just as that bulk does, and each 0.03 eV an atom between them is worth about 0.4 J/m², or 35% of the interface energy", "the search could add or remove atoms at the chemical potentials given, as if from a reservoir, and the interface energy includes what that gained; had the two crystals been their only source, with pure elements left over, the same cells would give 1.38 J/m², or less if those elements reacted in turn", "the calculated gap is 0.2 to 0.4 eV narrower than the measured one"]}, "run_times": ["structure search with the learned potential PET-MAD, 4 runs (117 to 224 atoms): 685 to 954 s each on 16 vCPUs (AMD EPYC).", "r²SCAN relaxation in our DFT code, 2 runs (176 to 224 atoms): 898 to 1,337 s each on 16 vCPUs (AMD EPYC).", "r²SCAN single point in our DFT code (176 atoms): 1,030 s on 16 vCPUs (AMD EPYC).", "r²SCAN single point in our DFT code (224 atoms): 405 s on 60 vCPUs (Intel Xeon).", "r²SCAN single points of the bulk references in our DFT code (2 atoms): 15 s on 16 vCPUs (Intel Xeon).", "relaxation of the strained bulk contact with the learned potential PET-MAD, 2 runs (2 atoms): 23 s each on 4 vCPUs (AMD EPYC).", "relaxations of a shaken bulk supercell with the learned potential PET-MAD, 2 runs (64 to 80 atoms): 55 to 128 s each on 16 vCPUs (AMD EPYC).", "r²SCAN relaxation of a bulk supercell of the contact in our DFT code, 2 runs (64 to 80 atoms): 61 to 241 s each on 16 vCPUs (AMD EPYC).", "r²SCAN single point of a bulk supercell of the contact in our DFT code, 4 runs (64 to 80 atoms): 18 to 101 s each on 16 vCPUs (AMD EPYC, Intel Xeon)."]}